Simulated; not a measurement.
{"formula": "BeAl2O4", "space_group": "Pnma", "property": "an insulator's gap by GW with its levels iterated, and r²SCAN's screening held", "method": {"name": "evGW₀, starting from the crystal as relaxed in r²SCAN", "program": "VASP 6.6.1; our DFT code", "as_run": ["evGW₀, by VASP on top of our DFT code's G₀W₀, on the structure that r²SCAN relaxed in our DFT code, without spin–orbit coupling or phonons. The levels in G are iterated, while the orbitals and the screening stay r²SCAN's."], "by_quantity": ["band gap, least direct gap: evGW₀"], "in_general": "The quasiparticle levels are put back into the Green's function until they reproduce themselves, while the orbitals and the screening stay r²SCAN's. That suits s and p semiconductors, and fails where r²SCAN's bands are poor. Spin–orbit coupling and phonons are left out. On nine simple solids it missed measured gaps, with phonons' effect removed, by 0.1 eV on average and 0.4 at worst. Our DFT code calculates the first step and VASP the further cycles. Our own scripts extrapolate the first step in plane waves and k-points, add the cycles' change, and interpolate onto denser bands."}, "notes": ["evGW₀, by VASP on top of our DFT code's G₀W₀, on the structure that r²SCAN relaxed in our DFT code, without spin–orbit coupling or phonons. The levels in G are iterated, while the orbitals and the screening stay r²SCAN's."], "structure": {"cell": {"a": 9.403, "b": 5.473, "c": 4.422}, "sites": [["Be", "4c", 0.0925, 0.25, 0.4328], ["Al", "4a", 0, 0, 0], ["Al", "4c", 0.2726, 0.25, 0.9949], ["O", "4c", 0.0903, 0.25, 0.7868], ["O", "4c", 0.4333, 0.25, 0.241], ["O", "8d", 0.1632, 0.0157, 0.2568]], "relaxed_in": "r²SCAN", "starting_structure": "a measured one from the Crystallography Open Database"}, "values": {"band_gap_by_evGW₀_in_eV": 10.3, "least_direct_gap_by_evGW₀_in_eV": 10.3}, "notes_on_the_results": {"notes": ["Band gap by evGW₀: 10.30 eV, direct, at Γ.", "Between the two edge states r²SCAN gives a gap of 7.35 eV, one step of GW from it gives 9.98 and evGW₀ gives 10.30.", "One step keeps only the share Z of the correction, 0.83 at the top and 0.87 at the bottom, and iterating the levels restores part of the rest.", "Convergence: the first step is our DFT code's, extrapolated in its k-mesh and basis, with a remainder that is fitted to higher cutoffs in small cells. What the cycles add to it is VASP's, on 8 k-points with the screening cut off at 100 eV. The numerical error is about ±0.11 eV, its largest part from the first step's extrapolations."], "on_the_method": {"caveats": ["The numerical error is about ±0.11 eV, its largest part from the first step's extrapolations."], "uncertainty_of_the_calculation": {"band gap": "0.11 eV"}}}, "run_times": {"this_calculation": ["Our DFT code, G₀W₀@r²SCAN quasiparticle energies with their ground state, 4 runs (28 atoms): from 68 s (4 k-points, 581 bands, 100 eV screening cutoff) to 11 min (4 k-points, 1,195 bands, 165 eV screening cutoff) on 4 vCPUs (Intel Xeon), summing to 20 min.", "Our DFT code, G₀W₀@r²SCAN quasiparticle energies with their ground state, 2 runs (28 atoms): 6.5 min (32 k-points, 581 bands, 100 eV screening cutoff) and 7.4 min (4 k-points, 2,266 bands, 260 eV screening cutoff) on 16 vCPUs (AMD EPYC).", "Our DFT code, r²SCAN single point with band energies (28 atoms, 48 k-points, bands at 8 k-points): 8 s on 4 vCPUs (Intel Xeon)."]}}